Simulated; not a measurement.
{"formula": "KTlCr2O8", "space_group": "P-3", "property": "electric field gradients and quadrupole couplings", "method": {"name": "r²SCAN", "program": "dft", "known_error": "In our tests on 74 crystals, 83 quadrupole couplings of various elements lay typically 10% from the measured ones, and within 25% four times in five, though small ones can be far off."}, "notes": ["The gradients are for atoms at rest. Vzz is the tensor's principal value of largest size. A coupling is the size of eQVzz/h, for the isotope's tabulated quadrupole moment Q (Stone, IAEA, INDC(NDS)-0833, 2021). A site's number counts its element's sites in the structure's order.", "Spin–orbit coupling is left out, which can move the gradients at and beside Tl. In our tests it moved some heavy elements' by next to nothing, and Bi's in Bi₂Se₃ by over half.", "We haven't compared a gradient at Tl with measurement, so the known error doesn't cover it.", "The remaining notes are on the crystal's structure and ground state.", "The gap in r²SCAN is typically 20 to 30% too narrow, by our tests."], "values": {"sites": {"K": {"Vzz_1e21_V_per_m2": -0.22, "asymmetry": 0.0, "Vzz_axis": "along c", "isotope": "39K", "quadrupole_coupling_size_MHz": 0.32, "highest_NQR_line_MHz": 0.16}, "Tl": {"Vzz_1e21_V_per_m2": -8.39, "asymmetry": 0.0}, "Cr": {"Vzz_1e21_V_per_m2": -0.38, "asymmetry": 0.0, "isotope": "53Cr", "quadrupole_coupling_size_MHz": 1.4, "highest_NQR_line_MHz": 0.698}, "O1": {"Vzz_1e21_V_per_m2": 2.66, "asymmetry": 0.0, "isotope": "17O", "quadrupole_coupling_size_MHz": 1.65, "highest_NQR_line_MHz": 0.494}, "O2": {"Vzz_1e21_V_per_m2": 6.19, "asymmetry": 0.48, "isotope": "17O", "quadrupole_coupling_size_MHz": 3.83, "highest_NQR_line_MHz": 1.1}}}, "structure": {"cell": {"a": 5.272, "c": 7.772}, "sites": [["K", "1a", 0, 0, 0], ["Tl", "1b", 0, 0, 0.5], ["Cr", "2d", "1/3", "2/3", 0.2522], ["O", "2d", "1/3", "2/3", 0.047], ["O", "6g", 0.0567, 0.3504, 0.3192]], "relaxed_in": "r²SCAN", "starting_structure": "a calculated one from the Alexandria database"}, "ground_state": {"method": "r²SCAN", "program": "dft", "energy_above_hull_meV_per_atom": 10, "magnetic_order": "none"}, "run_times": {"this_property": ["r²SCAN single point with electric field gradients (12 atoms, 192 k-points): 21 s on 4 vCPUs (Intel Xeon)."]}}